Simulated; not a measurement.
{"formula": "Zr5Pb3Se", "space_group": "P6_3/mcm", "property": "relaxed structure and formation energy", "method": {"name": "r²SCAN", "program": "our DFT code", "known_error": "On alloys and other crystals with few anions or none in our tests, it missed measured formation enthalpies by 0.05 eV per atom and volumes by 1.5% on average. Its competing phases and elements may have used any of our builds. Put on one zero, their energies agreed within 0.13 meV per atom in nine of ten, but about one magnetic run in fifty ended in another state."}, "notes": ["A learned potential took the relaxation's first steps, and DFT finished it. No distortion of lower symmetry was looked for, except any that an order of spins or orbitals brings, so the crystal may be unstable against one.", "The values with spin–orbit coupling rest on a further run, with no atom moved. All the others leave it out. In our tests on six compounds, our DFT code and VASP differed by 0.01 eV per atom on average in the coupling's effect on the formation energy.", "The hull is built from a list of measured and predicted phases of these elements, in the same method. Most of those were relaxed by a learned potential and then loosely by DFT, which in a few left the potential's cell as it was.", "In our tests the cohesive energies of 22 transition metals missed by 0.4 eV per atom on average, and a compound carries its elements' errors in proportion.", "Without spin–orbit coupling, which lowers free atoms of Tl, Pb, Bi and Po, the cohesive energy is too high.", "The states at the Fermi level are averaged over about 0.1 eV.", "A label such as Zr1 counts that element's sites, in the structure's order.", "The formation energy is relative to ω-Zr (lower in r²SCAN than its usual form), fcc Pb and trigonal Se.", "Our list of phases has no other structure of this formula, so none was compared."], "values": {"formation_energy_eV_per_atom": -0.68, "energy_above_hull_meV_per_atom": 0, "cohesive_energy_eV_per_atom": 5.06, "band_gap_eV": 0.0, "states_at_fermi_level_per_eV_per_atom": 0.35, "unenhanced_sommerfeld_coefficient_mJ_per_K2_per_mol_of_atoms": 0.84, "density_g_per_cm3": 9.55, "volume_Å3_per_atom": 22.35, "magnetic_order": "none", "formation_energy_with_spin_orbit_eV_per_atom": -0.692, "band_gap_with_spin_orbit_eV": 0.0, "states_at_fermi_level_with_spin_orbit_per_eV_per_atom": 0.36, "dimensions_of_bonding": 3, "is_polar": false, "nearest_neighbours_Å": {"Zr–Se": 2.74, "Zr–Pb": 3.0, "Zr–Zr": 3.06}, "neighbours": {"Zr1": "8 Zr (2 at 3.06 and 6 at 3.61 Å) and 6 Pb at 3.08 Å", "Zr2": "2 Se at 2.74 Å, 5 Pb (1 at 3.00, 2 at 3.03 and 2 at 3.27 Å) and 4 Zr at 3.61 Å", "Pb": "9 Zr at 3.00 to 3.27 Å and 2 Pb at 3.57 Å", "Se": "6 Zr at 2.74 Å and 2 Se at 3.06 Å"}, "lowest_mixture_of_other_formulas": [{"formula": "Zr5Pb4", "space_group": "P6_3/mcm", "share_of_atoms": 0.533, "formation_energy_eV_per_atom": -0.385, "structure_is_by_analogy": true}, {"formula": "Zr20Pb13", "space_group": "P2/m", "share_of_atoms": 0.244, "formation_energy_eV_per_atom": -0.379, "structure_is_by_analogy": true}, {"formula": "ZrSe", "space_group": "P-6m2", "share_of_atoms": 0.222, "formation_energy_eV_per_atom": -1.554, "structure_is_from": "the Materials Project"}], "energy_above_that_mixture_meV_per_atom": -37}, "structure": {"cell": {"a": 8.714, "c": 6.119}, "sites": [["Zr", "4d", "1/3", "2/3", 0], ["Zr", "6g", 0.261, 0, 0.25], ["Pb", "6g", 0.605, 0, 0.25], ["Se", "2b", 0, 0, 0]], "relaxed_in": "r²SCAN", "before_relaxation": {"source": "a calculated one from the Open Quantum Materials Database", "space_group": "P6_3/mcm", "cell": {"a": 8.729, "c": 6.105}, "sites": [["Zr", "4d", "1/3", "2/3", 0], ["Zr", "6g", 0.2608, 0, 0.25], ["Pb", "6g", 0.6051, 0, 0.25], ["Se", "2b", 0, 0, 0]]}}, "notes_on_the_results": {"notes": ["The relaxed crystal is itself among the listed phases, one built by analogy with a form of Zr₅Pb₃Te.", "No lower state came from starting with parallel spins."]}, "run_times": {"relaxation_and_ground_state": ["Our DFT code, r²SCAN single point, 4 runs (18 atoms): from 15 s (96 k-points, light settings) to 27 s (96 k-points, spin-polarised, light settings) on 4 vCPUs (AMD EPYC), summing to 89 s.", "Our DFT code, r²SCAN single point (18 atoms, 288 k-points): 12 s on 16 vCPUs (AMD EPYC).", "Our DFT code, r²SCAN relaxation (18 atoms, 150 k-points, 5 steps): 13 s on 16 vCPUs (AMD EPYC).", "Our DFT code, r²SCAN single point with band energies (18 atoms, 175 k-points, bands at 78 k-points): 19 s on 16 vCPUs (AMD EPYC).", "Our DFT code, r²SCAN single point with density of states (18 atoms, 80 k-points, 640-point k-mesh for the density of states): 14 s on 16 vCPUs (AMD EPYC).", "Our DFT code, r²SCAN+SOC single point with density of states (18 atoms, 80 k-points, 640-point k-mesh for the density of states): 39 s on 16 vCPUs (AMD EPYC).", "Together these used 32 vCPU-minutes."]}}